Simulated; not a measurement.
{"formula": "Mg2AuZn3", "space_group": "Fmmm", "property": "optical response and colour of a metal", "method": {"name": "r²SCAN", "program": "dft", "known_error": "In our tests on 21 metals, its reflectance near 633 nm missed the measured one by 4 percentage points in the median, but by 19 to 28 in copper, TiN and AuAl₂, and in an earlier test by 38 in VN."}, "notes": ["The spectrum is that of independent particles, without local fields or spin–orbit coupling. The free electrons' damping isn't calculated, but taken as 0.1 eV. The transitions between bands are smeared by 0.1 eV, and their lifetimes, which would smooth peaks and dips, are left out.", "A reflectance is a flat surface's at normal incidence, and the colour is that of its mirror reflection in daylight. They and ε are means over polarisations. The film is free-standing and has that mean ε, and the sunlight is AM1.5G. The sphere is far smaller than the wavelength, and a value for a range is a mean over photon energy. The dip is the lowest clear local minimum from 390 to 750 nm, and its place is only rough.", "The lowest plasmon is taken as the first energy at which ε₁ rises through zero with an ε₂ under 2, or under 5 if that zero is sharp. The strongest peak of energy loss can lie far higher. Over 8 eV ε₁ often grazes zero, so the plasmon can be many eV wide, and another zero could have counted. Its energy hasn't been tested against measurement."], "structure": {"cell": {"a": 5.993, "b": 8.798, "c": 15.241}, "sites": [["Mg", "8f", 0.25, 0.25, 0.25], ["Mg", "8g", 0.2481, 0, 0], ["Au", "8i", 0, 0, 0.1662], ["Zn", "8i", 0, 0, 0.3357], ["Zn", "16m", 0, 0.2461, 0.4182]], "relaxed_in": "r²SCAN", "starting_structure": "a calculated one from the Alexandria database"}, "values": {"unscreened_plasma_energy_of_free_electrons_eV": 7.31, "least_unscreened_plasma_energy_over_polarisations_eV": 7.17, "polarisation_of_plasmon_and_onset": "none, as they are those of the mean ε", "lowest_plasmon_eV": 10.95, "interband_onset_eV": null, "reflectance_percent": {"450 nm": 75, "550 nm": 66, "633 nm": 66, "650 nm": 67}, "permittivity_at_633_nm": {"ε1": -9.8, "ε2": 18}, "dip_in_reflectance": {"wavelength_nm": 620, "reflectance_percent": 65}, "interband_ε2": {"0.5 eV": 100, "0.75 eV": 69, "1 eV": 39, "1.25 eV": 21, "1.5 eV": 16, "2 eV": 18, "3 eV": 11, "5 eV": 2.4}, "plasmonic_quality_−ε1/ε2_at_633_nm": 0.55, "colour_CIELAB": {"L*": 86, "a*": 1, "b*": -6, "C*": 6}, "sunlight_absorbed_by_an_opaque_piece_percent": 22, "daylight_through_a_10_nm_film_percent": 18, "width_of_hyperbolic_range_eV": 0.0, "absorption_of_a_small_sphere_in_water_um2_per_um3": {"400 to 700 nm": 11, "700 to 1350 nm": 2.5}, "mean_interband_ε2_from_800_to_2500_nm": 44}, "ground_state": {"method": "r²SCAN", "program": "dft", "energy_above_hull_meV_per_atom": 39, "magnetic_order": "none"}, "notes_on_the_results": {"notes": ["The free electrons' plasma energy is 7.31 eV (7.5 along a, 7.3 along b and 7.2 along c). With the transitions between bands, the lowest plasmon lies at 10.95 eV, where the mean ε₁ rises through zero and ε₂, with the free electrons' part, is 1.0.", "Up to 8 eV, the mean ε₂ of the transitions between bands has a local peak of 22 at 2.4 eV. It is already over 1 at 0.3 eV, the lowest energy that is looked at, so no onset is given. A clear window, in which it stays under 1 just above the plasmon, is looked for only where the plasmon lies under 5 eV.", "At 633 nm, by axis, ε is −15 + 13i along a, −7.7 + 21i along b and −6.6 + 20i along c. Depending on the polarisation, it reflects 74% along a, 62% along b and 61% along c, a contrast of 13 points.", "The absorption of a small sphere of it in water has no strong, clear peak between 0.5 and 5 eV, but rises to 189 μm² per μm³ by 5 eV. The sphere's plasmon needs ε₁ near −3.5 and a small ε₂.", "The remaining notes are on the crystal's structure and ground state.", "The crystal lies 39 meV per atom above another structure of this formula, one built by analogy with a form of Mg₂RhZn₃, in space group R-3m."]}, "run_times": {"this_property": ["r²SCAN single point with independent-particle optics (12 atoms, 300 k-points, 150-point k-mesh for the optics, 138 bands, k·p interpolation between the k-points): 4.2 min on 4 vCPUs (Intel Xeon)."]}}